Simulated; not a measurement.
{"material": "amorphous SiO₂/largely crystalline HfO₂ with an oxide layer of 50% Ca and 50% U", "family": "dipole layers between amorphous silica and largely crystalline hafnia", "design": {"dopant": "U", "codopant": "Ca", "share": 50}, "added_cations_1e14_per_cm2": {"Ca": 3.63, "U": 3.63}, "method": "Learned potentials made this structure. NEP89 quenched the two films, and PET-MAD relaxed them, and then, with every mass set to 25 u, melted the middle of the stack at 5000 K, held it at 3200 K for 4.5 ps, cooled it to 1400 K in 9 ps and then to 100 K, and relaxed it. r²SCAN at 500 eV (PAW, Γ point, dipole correction) then relaxed it for up to 12 steps, towards 0.12 eV/Å. Atoms tagged 0 stayed where the potentials put them, and those tagged 2 moved as one body. The undoped stacks' and crystalline oxides' values were calculated beforehand in the DFT code, with the same PAW files. A threshold shift is the vacuum step of a blank, which is the same stack with a layer of HfO₂, less this stack's.", "check_against_measurements": "This method missed its check: for six elements, differences between mean shifts were 0.32 V off, where 0.25 was allowed and predicting no change gives 0.44. That supports a large change's direction, and not its size. The other quantities are unchecked. No measured shift was compared for Ca. No measured shift was compared for U.", "limits": "There is no silicon channel, gate metal or fixed charge, and the layer was put at the interface by hand. The potentials have no explicit long-range electrostatics. PET-MAD's energies favour large dipoles more than r²SCAN's do, so it probably exaggerates differences between layers. The slab's free faces can set its gap. The melt's height is fixed by an assumed volume for each oxide, which the added thickness mostly repeats.", "note": "This is one small glass. Its step scatters from glass to glass by 0.6 to 1.2 V, depending on the layer, so only the mean of many is a prediction. A state's shares are as the DFT code divides it among the atoms, and another division would give other shares.", "zero_of_the_shifts": "The blank only adds HfO₂ to HfO₂, which should shift nothing, yet its vacuum step lies 0.26 ± 0.05 V from that of the stack with no layer, for an unknown cause. So the zero of these shifts is unsure by about that much, and those from the blank were mostly more negative than the measured ones.", "threshold_shift_of_all_cells_V": {"mean": -0.321, "standard_error": 0.074, "cells": 124, "mean_from_the_stack_with_no_layer": -0.041}, "r2SCAN": {"vacuum_step_hafnia_less_silica_eV": -1.155, "slab_gap_eV": 1.368, "highest_filled_state_shares": {"O": 0.77, "Si": 0.0, "Hf": 0.01, "U": 0.21, "Ca": 0.01}, "lowest_empty_state_shares": {"O": 0.09, "Si": 0.0, "Hf": 0.0, "U": 0.91, "Ca": 0.0}, "threshold_shift_V": -0.741, "largest_force_left_eV_per_angstrom": 0.288, "dopants": {"Ca": {"effective_coordination_number": 5.02, "oxygen_bond_angstrom": 2.341, "share_of_its_oxygens_on_Si": 0.37, "share_of_its_oxygens_on_Hf": 0.53}, "U": {"effective_coordination_number": 4.42, "oxygen_bond_angstrom": 2.012, "share_of_its_oxygens_on_Si": 0.42, "share_of_its_oxygens_on_Hf": 0.32}}, "Si_O_Si_bridges": 41, "oxygens_on_one_Si": 14, "O_O_bonds": 0}, "structure_from_the_learned_potentials": {"cell_angstrom": [10.5, 10.5, 30.0], "elements": "O O O O Si Si O Si Si Si Si O O Si O O O O Si O O O Si O O O Si Si O Si Si Si Si O O O O Si O O O Si O Si O O O O Si O O O O O O Si Si O Si O O O O O Si O O O O Si O O Hf O O O O O O O O O O O O O O Hf O Hf O Hf O O Hf O O O O O Hf Hf O Hf O O O O O Hf O Hf Hf Hf O Hf O Hf O Hf O O O O O O Hf Hf Hf O Hf O O O Hf Hf Hf O O O O Hf Hf O O U O U O Ca O O Ca O O O O U O O U O O Ca O O O Ca", "tags": "111001101011111101001001001001000101011101111011100000110100111010100101112111121122211222112212121121212222222112221212121211122212112121121112111111111111111111111111", "positions_angstrom": [[1.759, 1.805, 12.805], [0.328, 6.977, 13.297], [6.034, 10.235, 12.916], [1.158, 9.436, 7.472], [10.282, 9.322, 8.278], [6.806, 6.371, 12.683], [4.822, 8.364, 16.189], [3.871, 9.848, 6.786], [5.001, 7.21, 17.253], [7.702, 5.45, 6.737], [3.945, 0.173, 9.665], [4.177, 7.111, 11.004], [3.278, 8.834, 12.937], [9.548, 7.976, 13.441], [5.524, 7.267, 13.23], [4.34, 4.289, 15.073], [6.388, 6.367, 6.538], [9.386, 1.069, 11.155], [8.786, 3.986, 9.13], [4.925, 8.612, 6.616], [10.244, 4.614, 9.37], [4.45, 1.598, 9.107], [5.206, 7.167, 7.299], [7.756, 9.525, 10.979], [5.641, 7.363, 8.864], [8.546, 9.056, 5.698], [3.974, 7.473, 12.598], [4.771, 2.083, 7.594], [7.656, 3.997, 6.003], [1.204, 4.506, 10.015], [1.164, 9.407, 5.86], [3.706, 4.853, 8.194], [9.131, 0.048, 6.101], [4.798, 4.986, 9.416], [3.899, 6.18, 7.258], [8.203, 3.485, 10.516], [9.299, 10.493, 7.73], [8.214, 2.178, 11.452], [8.774, 0.831, 15.868], [1.324, 4.597, 13.921], [9.624, 7.906, 7.817], [9.338, 9.941, 11.102], [1.238, 5.402, 11.36], [6.422, 10.391, 11.347], [5.928, 2.319, 13.803], [0.422, 7.996, 5.452], [2.764, 0.602, 10.697], [6.59, 6.129, 11.087], [5.311, 6.382, 10.113], [3.931, 3.467, 7.362], [6.352, 2.299, 7.462], [4.395, 0.877, 6.551], [0.125, 0.099, 5.394], [2.744, 9.601, 5.601], [10.087, 2.668, 14.947], [2.405, 2.057, 11.339], [9.46, 7.758, 6.182], [7.764, 9.19, 17.146], [7.792, 2.586, 6.808], [8.871, 6.288, 5.961], [6.908, 5.024, 13.531], [6.8, 1.45, 11.14], [8.132, 7.303, 12.956], [8.246, 1.367, 5.819], [5.495, 0.767, 14.093], [8.867, 2.793, 8.019], [1.502, 2.936, 10.339], [2.251, 5.004, 8.893], [7.91, 5.144, 8.343], [1.438, 5.852, 12.913], [3.472, 9.816, 8.374], [10.286, 9.423, 9.887], [2.261, 2.404, 18.833], [5.878, 0.538, 18.71], [1.505, 9.467, 24.603], [3.41, 4.218, 18.929], [6.555, 3.26, 16.426], [5.683, 9.399, 20.698], [8.611, 0.47, 18.832], [6.748, 5.969, 24.606], [3.167, 9.476, 20.994], [5.919, 4.169, 18.817], [1.82, 7.717, 22.786], [9.563, 9.472, 24.553], [9.559, 5.976, 24.561], [8.129, 7.636, 19.12], [8.885, 2.503, 20.827], [5.6, 0.719, 24.174], [4.35, 4.226, 22.593], [8.192, 5.972, 23.084], [5.449, 7.953, 18.679], [1.761, 9.567, 19.448], [4.35, 0.719, 22.588], [7.076, 4.221, 22.79], [4.393, 7.726, 20.476], [7.075, 0.72, 22.79], [3.168, 5.94, 20.896], [4.306, 5.979, 24.551], [8.493, 5.969, 20.991], [3.884, 0.909, 14.287], [5.604, 4.221, 24.178], [4.66, 0.698, 20.428], [7.074, 7.721, 22.792], [4.708, 4.091, 20.525], [1.823, 0.719, 22.786], [9.602, 0.721, 22.6], [9.562, 2.47, 24.555], [6.749, 9.471, 24.606], [1.82, 4.223, 22.78], [2.938, 9.468, 23.07], [4.307, 9.472, 24.543], [9.695, 0.628, 20.512], [4.727, 4.188, 17.151], [0.357, 0.719, 24.181], [9.601, 4.223, 22.601], [5.6, 7.72, 24.178], [0.87, 1.003, 19.555], [0.358, 4.22, 24.182], [8.766, 4.682, 15.574], [0.355, 7.718, 24.184], [0.064, 8.825, 18.399], [1.504, 5.966, 24.604], [8.348, 9.517, 20.919], [1.505, 2.473, 24.597], [0.378, 6.31, 19.99], [3.229, 2.406, 20.822], [7.142, 5.876, 19.051], [2.94, 5.971, 23.073], [8.19, 9.471, 23.082], [4.307, 2.472, 24.542], [9.782, 4.38, 20.428], [6.749, 2.47, 24.602], [5.789, 2.385, 20.674], [0.406, 9.36, 20.909], [8.192, 2.47, 23.08], [9.636, 7.78, 20.449], [2.939, 2.472, 23.068], [5.71, 6.016, 20.521], [2.234, 2.721, 15.397], [9.602, 7.718, 22.6], [1.079, 3.938, 19.732], [2.099, 5.804, 19.022], [7.103, 9.48, 19.142], [4.349, 7.719, 22.59], [0.745, 2.64, 17.479], [3.249, 3.136, 13.891], [3.678, 3.014, 11.85], [9.634, 9.935, 16.774], [8.431, 2.721, 12.948], [1.925, 10.238, 13.863], [3.212, 0.43, 18.877], [3.824, 2.434, 17.366], [4.461, 0.223, 16.894], [6.141, 0.219, 15.421], [6.28, 6.157, 17.113], [9.288, 8.521, 14.914], [9.928, 9.266, 12.464], [0.37, 3.94, 15.976], [8.582, 4.469, 18.838], [2.733, 7.788, 19.124], [7.572, 3.356, 14.722], [5.175, 9.957, 10.427], [3.793, 6.107, 17.437], [7.315, 2.402, 18.777], [1.14, 5.314, 17.119], [0.948, 10.195, 16.112], [2.997, 6.251, 13.121], [6.796, 8.612, 15.088]]}, "structure_after_r2SCAN": {"cell_angstrom": [10.5, 10.5, 30.0], "elements": "O O O O Si Si O Si Si Si Si O O Si O O O O Si O O O Si O O O Si Si O Si Si Si Si O O O O Si O O O Si O Si O O O O Si O O O O O O Si Si O Si O O O O O Si O O O O Si O O Hf O O O O O O O O O O O O O O Hf O Hf O Hf O O Hf O O O O O Hf Hf O Hf O O O O O Hf O Hf Hf Hf O Hf O Hf O Hf O O O O O O Hf Hf Hf O Hf O O O Hf Hf Hf O O O O Hf Hf O O U O U O Ca O O Ca O O O O U O O U O O Ca O O O Ca", "tags": "111001101011111101001001001001000101011101111011100000110100111010100101112111121122211222112212121121212222222112221212121211122212112121121112111111111111111111111111", "positions_angstrom": [[1.651, 1.711, 12.714], [0.347, 6.788, 13.302], [6.066, 9.967, 12.798], [1.158, 9.436, 7.472], [10.282, 9.322, 8.278], [6.823, 6.126, 12.636], [4.889, 7.624, 16.344], [3.871, 9.848, 6.786], [5.081, 6.432, 17.366], [7.702, 5.45, 6.737], [3.979, 0.155, 9.646], [4.185, 6.995, 11.047], [3.325, 8.588, 13.083], [9.534, 7.754, 13.376], [5.542, 6.979, 13.256], [4.425, 3.722, 15.158], [6.388, 6.367, 6.538], [9.436, 0.949, 11.188], [8.786, 3.986, 9.13], [4.925, 8.612, 6.616], [10.25, 4.603, 9.376], [4.45, 1.598, 9.107], [5.206, 7.167, 7.299], [7.808, 9.414, 10.865], [5.641, 7.363, 8.864], [8.546, 9.056, 5.698], [3.986, 7.233, 12.665], [4.771, 2.083, 7.594], [7.656, 3.997, 6.003], [1.217, 4.417, 9.992], [1.164, 9.407, 5.86], [3.706, 4.853, 8.194], [9.131, 0.048, 6.101], [4.812, 4.954, 9.387], [3.899, 6.18, 7.258], [8.251, 3.395, 10.506], [9.299, 10.493, 7.73], [8.281, 2.088, 11.452], [8.585, 0.526, 16.397], [1.283, 4.371, 14.041], [9.624, 7.906, 7.817], [9.372, 9.825, 11.087], [1.253, 5.146, 11.435], [6.484, 10.276, 11.271], [6.216, 1.87, 13.879], [0.422, 7.996, 5.452], [2.796, 0.512, 10.702], [6.588, 5.977, 11.039], [5.317, 6.338, 10.094], [3.931, 3.467, 7.362], [6.352, 2.299, 7.462], [4.395, 0.877, 6.551], [0.125, 0.099, 5.394], [2.744, 9.601, 5.601], [9.902, 2.257, 15.107], [2.367, 1.972, 11.276], [9.46, 7.758, 6.182], [7.823, 8.506, 17.208], [7.792, 2.586, 6.808], [8.871, 6.288, 5.961], [6.933, 4.784, 13.503], [6.868, 1.345, 11.168], [8.172, 7.029, 12.839], [8.246, 1.367, 5.819], [5.48, 0.396, 14.016], [8.867, 2.793, 8.019], [1.526, 2.823, 10.201], [2.251, 5.004, 8.893], [7.91, 5.144, 8.343], [1.427, 5.608, 12.989], [3.472, 9.816, 8.374], [10.357, 9.38, 9.882], [2.318, 1.624, 18.925], [5.967, -0.272, 18.8], [1.583, 8.627, 24.724], [3.49, 3.409, 19.038], [6.64, 2.699, 16.438], [5.768, 8.587, 20.799], [8.718, -0.372, 18.972], [6.825, 5.129, 24.726], [3.236, 8.678, 21.1], [6.01, 3.308, 18.883], [1.897, 6.876, 22.907], [9.64, 8.632, 24.674], [9.637, 5.136, 24.681], [8.253, 6.807, 19.179], [8.985, 1.677, 20.931], [5.678, -0.121, 24.295], [4.428, 3.386, 22.714], [8.27, 5.132, 23.204], [5.544, 7.144, 18.797], [1.852, 8.776, 19.459], [4.427, -0.121, 22.709], [7.153, 3.381, 22.911], [4.482, 6.938, 20.598], [7.152, -0.12, 22.91], [3.233, 5.129, 21.026], [4.383, 5.139, 24.672], [8.524, 5.091, 21.096], [3.913, 0.807, 13.972], [5.681, 3.38, 24.298], [4.747, -0.114, 20.547], [7.151, 6.881, 22.913], [4.808, 3.235, 20.635], [1.9, -0.121, 22.906], [9.68, -0.12, 22.72], [9.639, 1.63, 24.675], [6.826, 8.631, 24.726], [1.898, 3.383, 22.901], [3.015, 8.628, 23.19], [4.384, 8.632, 24.664], [9.781, -0.203, 20.633], [4.769, 3.418, 17.248], [0.435, -0.122, 24.301], [9.679, 3.383, 22.721], [5.677, 6.88, 24.299], [0.952, 0.241, 19.69], [0.436, 3.379, 24.302], [8.785, 4.385, 15.638], [0.433, 6.878, 24.305], [0.467, 8.394, 17.98], [1.582, 5.125, 24.725], [8.413, 8.669, 21.046], [1.582, 1.632, 24.718], [0.408, 5.524, 20.053], [3.308, 1.589, 20.913], [7.208, 5.04, 19.113], [3.018, 5.13, 23.193], [8.268, 8.631, 23.203], [4.385, 1.631, 24.663], [9.834, 3.521, 20.518], [6.826, 1.63, 24.722], [5.865, 1.557, 20.797], [0.426, 8.458, 20.806], [8.27, 1.63, 23.201], [9.613, 6.884, 20.649], [3.017, 1.632, 23.188], [5.777, 5.181, 20.582], [2.152, 2.342, 15.368], [9.68, 6.877, 22.72], [1.162, 3.147, 19.87], [2.186, 5.017, 19.206], [7.202, 8.664, 19.205], [4.427, 6.879, 22.711], [0.805, 2.0, 17.532], [3.15, 2.916, 13.886], [3.611, 2.917, 11.855], [9.663, 9.491, 16.759], [8.545, 2.641, 12.938], [1.87, 10.06, 13.721], [3.291, -0.341, 18.964], [3.828, 1.671, 17.368], [4.539, -0.554, 17.044], [5.888, -0.37, 15.325], [6.351, 5.376, 17.207], [9.161, 8.274, 14.836], [9.927, 9.068, 12.427], [0.311, 3.424, 16.173], [8.699, 3.657, 18.873], [2.828, 6.986, 19.254], [7.591, 3.114, 14.729], [5.234, 9.917, 10.329], [3.876, 5.326, 17.562], [7.47, 1.544, 18.536], [1.166, 4.694, 17.296], [0.742, 9.982, 15.721], [3.006, 5.99, 13.162], [6.778, 8.088, 15.182]]}, "run_times": ["melt and quench of 2 cells with the learned potential PET-MAD, 64 runs (168 atoms): 3,967 to 7,503 s each on 4 vCPUs (AMD EPYC).", "r²SCAN relaxation, 128 runs (168 atoms): 435 to 2,648 s each on 16 vCPUs (AMD EPYC, Intel Xeon).", "HSE06 single point, 4 runs (168 atoms): 721 to 2,052 s each on 16 vCPUs (AMD EPYC, Intel Xeon)."]}